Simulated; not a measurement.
{"series": "Loss of OH from Ge(OH)2Z2 as a radical, in the gas", "what_changes": "the ligand Z, which stays", "about": "These values are gathered from the members' own records, and the series may have further members that aren't given here. A pair of members is compared in the methods that have both. The methods disagree on it if two put it in opposite orders, each by more than any stated margin, and it's otherwise too close to tell if one is within that margin. Signs are counted likewise. A percentage is null where the mean size is within the margin. Agreement between methods doesn't show that they're right.", "quantities": [{"quantity": "the reaction's enthalpy at 298 K, in kJ/mol", "methods_and_checks": ["Single points, in Gaussian bases, on PBE0-D3(BJ) structures, with shared vibrational and spin–orbit terms. CCSD(T) is in a triple-zeta basis, with MP2's correction to quadruple zeta. A member may never have been made. The check that follows covers only the members that are marked as within it. On 36 measured main-group bond enthalpies (nearly all to H, halogens or alkyls, and none of them to Ga or In), ωB97M-V is off by a mean of 10 kJ/mol (3.1%), and passes the marks that were set beforehand."], "members": [{"member": "GeMe2(OH)2 (Z = Me)", "ωB97M-V": 447.5, "PBE0-D3(BJ)": 435.0, "r²SCAN-D4": 433.1, "ωB97M(2)": 457.2, "CCSD(T)": 456.2}, {"member": "GeF2(OH)2 (Z = F)", "ωB97M-V": 428.4, "PBE0-D3(BJ)": 418.9, "r²SCAN-D4": 415.3, "ωB97M(2)": 440.2, "CCSD(T)": 447.0}, {"member": "GeCl2(OH)2 (Z = Cl)", "ωB97M-V": 411.4, "PBE0-D3(BJ)": 400.3, "r²SCAN-D4": 397.5, "ωB97M(2)": 424.3, "CCSD(T)": 425.6}, {"member": "Ge(NMe2)2(OH)2 (Z = NMe2, dimethylamido)", "ωB97M-V": 430.6, "PBE0-D3(BJ)": 412.5, "r²SCAN-D4": 400.5, "ωB97M(2)": 439.1, "CCSD(T)": 439.9}], "agreement": {"margin": 4.0, "all methods": {"on_each_member's_sign": {"agree": 4, "disagree": 0}, "on_each_pair's_order": {"agree": 4, "disagree": 0, "too_close_to_tell": 2}}, "PBE0-D3(BJ) against ωB97M-V": {"on_each_member's_sign": {"agree": 4, "disagree": 0}, "on_each_pair's_order": {"agree": 5, "disagree": 0, "too_close_to_tell": 1}, "mean_difference": -12.8, "mean_absolute_difference_as_percent_of_the_mean_size": 3.0, "mean_absolute_difference_in_changes_between_members_as_percent_of_their_mean_size": 24.6}, "r²SCAN-D4 against ωB97M-V": {"on_each_member's_sign": {"agree": 4, "disagree": 0}, "on_each_pair's_order": {"agree": 4, "disagree": 0, "too_close_to_tell": 2}, "mean_difference": -17.9, "mean_absolute_difference_as_percent_of_the_mean_size": 4.2, "mean_absolute_difference_in_changes_between_members_as_percent_of_their_mean_size": 46.6}, "ωB97M(2) against ωB97M-V": {"on_each_member's_sign": {"agree": 4, "disagree": 0}, "on_each_pair's_order": {"agree": 5, "disagree": 0, "too_close_to_tell": 1}, "mean_difference": 10.7, "mean_absolute_difference_as_percent_of_the_mean_size": 2.5, "mean_absolute_difference_in_changes_between_members_as_percent_of_their_mean_size": 13.8}, "CCSD(T) against ωB97M-V": {"on_each_member's_sign": {"agree": 4, "disagree": 0}, "on_each_pair's_order": {"agree": 5, "disagree": 0, "too_close_to_tell": 1}, "mean_difference": 12.7, "mean_absolute_difference_as_percent_of_the_mean_size": 3.0, "mean_absolute_difference_in_changes_between_members_as_percent_of_their_mean_size": 31.3}}}, {"quantity": "the length of the bond that breaks, in Å", "methods_and_checks": ["Relaxed in PBE0-D3(BJ), in the DFT code. On 33 measured gas-phase bond lengths, PBE0-D3(BJ) is off by a mean of 0.009 Å (0.5%), and passes the marks that were set beforehand."], "members": [{"member": "GeMe2(OH)2 (Z = Me)", "PBE0-D3(BJ)": 1.782}, {"member": "GeF2(OH)2 (Z = F)", "PBE0-D3(BJ)": 1.727}, {"member": "GeCl2(OH)2 (Z = Cl)", "PBE0-D3(BJ)": 1.737}, {"member": "Ge(NMe2)2(OH)2 (Z = NMe2, dimethylamido)", "PBE0-D3(BJ)": 1.778}]}]}